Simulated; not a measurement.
{"formula": "Cu2PdGa", "space_group": "P4/mmm", "property": "optical response and colour of a metal", "method": {"name": "r²SCAN", "program": "dft", "known_error": "In our tests on 21 metals, its reflectance near 633 nm missed the measured one by 4 percentage points in the median, but by 19 to 28 in copper, TiN and AuAl₂, and in an earlier test by 38 in VN."}, "notes": ["The spectrum is that of independent particles, without local fields or spin–orbit coupling. The free electrons' damping isn't calculated, but taken as 0.1 eV. The transitions between bands are smeared by 0.1 eV, and their lifetimes, which would smooth peaks and dips, are left out.", "A reflectance is a flat surface's at normal incidence, and the colour is that of its mirror reflection in daylight. They and ε are means over polarisations. The film is free-standing and has that mean ε, and the sunlight is AM1.5G. The sphere is far smaller than the wavelength, and a value for a range is a mean over photon energy.", "r²SCAN puts the filled d bands of Cu too high, so any transitions from them begin too low, in a true metal by some tenths of an eV.", "The lowest plasmon is taken as the first energy at which ε₁ rises through zero with an ε₂ under 2, or under 5 if that zero is sharp. The strongest peak of energy loss can lie far higher. Over 8 eV ε₁ often grazes zero, so the plasmon can be many eV wide, and another zero could have counted. Its energy hasn't been tested against measurement."], "values": {"unscreened_plasma_energy_of_free_electrons_eV": 7.14, "least_unscreened_plasma_energy_over_polarisations_eV": 6.31, "polarisation_of_plasmon_and_onset": "across c", "lowest_plasmon_eV": 14.98, "interband_onset_eV": null, "reflectance_percent": {"450 nm": 57, "550 nm": 56, "633 nm": 58, "650 nm": 59}, "permittivity_at_633_nm": {"ε1": -6.1, "ε2": 13}, "interband_ε2": {"0.5 eV": 43, "0.75 eV": 45, "1 eV": 25, "1.25 eV": 14, "1.5 eV": 11, "2 eV": 13, "3 eV": 8.9, "5 eV": 6.6}, "plasmonic_quality_−ε1/ε2_at_633_nm": 0.47, "colour_CIELAB": {"L*": 80, "a*": 1, "b*": 0, "C*": 1}, "sunlight_absorbed_by_an_opaque_piece_percent": 30, "daylight_through_a_10_nm_film_percent": 30, "width_of_hyperbolic_range_eV": 0.0, "absorption_of_a_small_sphere_in_water_um2_per_um3": {"400 to 700 nm": 21, "700 to 1350 nm": 4.4}, "mean_interband_ε2_from_800_to_2500_nm": 27}, "structure": {"cell": {"a": 3.686, "c": 3.829}, "sites": [["Cu", "2e", 0, 0.5, 0.5], ["Pd", "1a", 0, 0, 0], ["Ga", "1c", 0.5, 0.5, 0]], "relaxed_in": "r²SCAN", "starting_structure": "a calculated one, made by putting other elements into a structure from the Materials Project or the Crystallography Open Database and relaxing it with the learned potential PET-OMat"}, "ground_state": {"method": "r²SCAN", "program": "dft", "energy_above_hull_meV_per_atom": 42, "magnetic_order": "none"}, "notes_on_the_results": {"notes": ["The free electrons' plasma energy is 7.14 eV (7.5 across c and 6.3 along c). The plasmon is given for light polarised across c, where the crystal conducts best. That polarisation's ε₁ first rises through zero at 3.92 eV, but with an ε₂ of 6.3 that is too damped to count as a plasmon. The lowest zero that is sharp, or has little loss, is the plasmon at 14.98 eV.", "Up to 8 eV, the mean ε₂ of the transitions between bands has local peaks of 13 at 2.2 eV and 8.5 at 4.4 eV. For light polarised across c, the ε₂ of the transitions between bands is already over 1 at 0.3 eV, the lowest energy that is looked at, so no onset is given. A clear window, in which it stays under 1 just above the plasmon, is looked for only where the plasmon lies under 5 eV.", "At 633 nm, depending on the polarisation, it reflects 61% across c and 53% along c, a contrast of 8 points.", "Between 0.5 and 5 eV, a small sphere of it in water absorbs with its most prominent peak at 3.49 eV, where its cross-section for each volume is 58 μm² per μm³ and ε is −2.4 + 5.9i for the polarisation that absorbs most. The sphere's plasmon needs ε₁ near −3.5 and a small ε₂.", "From 5.49 eV to 6.08 eV, ε₁ is negative for one polarisation and positive for another, and that is the widest of several such stretches. But to count as hyperbolic it has to be larger in size than ε₂ in both, and no such range is 0.05 eV wide. Within that stretch it comes nearest at 5.80 eV, where ε is −1.5 + 6.2i across c and 1.0 + 5.9i along c."]}, "run_times": {"this_property": ["r²SCAN single point with independent-particle optics (4 atoms, 1,134 k-points, 567-point k-mesh for the optics, 59 bands, k·p interpolation between the k-points): 27 s on 4 vCPUs (AMD EPYC)."]}}